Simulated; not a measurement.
{"formula": "LiCa2CuN2", "space_group": "P4_2/mnm", "property": "orbital make-up of the electronic states", "method": {"name": "r²SCAN, with Löwdin's projections of the states", "program": "our DFT code", "known_error": "In our tests on 61 crystals, our DFT code and VASP agreed within 0.05 eV on a centre and 1 point on a share nine times in ten, but another choice of orbitals often changes a share by 10 to 60% of itself, and typically moves a centre by 0.1 eV, or by 0.3 for an early metal's d and 0.7 for a metal's p."}, "notes": ["Our DFT code projects the states on free atoms' orbitals, made orthogonal by Löwdin's method, and our own script averages over energy, so counts and shares are approximate.", "A shell's centre is the mean energy of the middle 80% of its filled states, over all its element's atoms, and its marks are the means around their 10% and 90% points. Its count includes its share of the bonds, so a formally empty shell has one too.", "What a shell has below the lowest energy that is counted, as in the 2s bands of N, O and F, is left out, so its count can be short.", "Energies are from the valence-band top, and states are counted down to −12 eV. A shell may have gaps between its marks, so its centre is a mean and needn't be a level. Weight in a distant band can pull a mark far out, and the centre too.", "The shares of the highest filled and the lowest empty state are means over any states that are degenerate with them. Those within 0.3 eV can differ, since a flatter band nearby can outweigh that state.", "The rest of the states lies in shells that aren't named, such as most elements' outer s, or in no orbital, as between the atoms. At the lowest empty state it is so large that the named shells are a poor description. Most metals' empty p shells aren't projected on, so their neighbours' counts and shares take in part of that weight.", "The empty d shell of Ca is projected on for the shares, and not for the counts.", "The d shell of Ca is wide enough to take in part of the neighbours' states, so its weight in the filled states can be too high.", "The remaining notes are on the crystal's structure and ground state.", "The gap in r²SCAN is typically 20 to 30% too narrow, by our tests."], "values": {"filled_shells": {"Cu 3d": {"electrons_per_atom": 9.5, "centre_eV": -2.47, "lower_mark_eV": -3.6, "upper_mark_eV": -0.7}, "N 2p": {"electrons_per_atom": 4.8, "centre_eV": -1.92, "lower_mark_eV": -3.8, "upper_mark_eV": -0.2}}, "shares_within_0.3_eV_of_the_valence_band_top_percent": {"N 2p": 56, "Cu 3d": 30, "Ca 3d": 10, "the rest": 4}, "shares_within_0.3_eV_of_the_conduction_band_bottom_percent": {"Ca 3d": 59, "N 2p": 3, "Cu 3d": 1, "the rest": 37}, "shares_of_the_highest_filled_state_percent": {"N 2p": 62, "Cu 3d": 29, "Ca 3d": 6, "the rest": 3}, "shares_of_the_lowest_empty_state_percent": {"Ca 3d": 54, "N 2p": 1, "the rest": 45}}, "structure": {"cell": {"a": 5.262, "c": 6.592}, "sites": [["Li", "2a", 0, 0, 0], ["Ca", "4d", 0, 0.5, 0.25], ["Cu", "2b", 0, 0, 0.5], ["N", "4f", 0.2524, 0.2524, 0]], "relaxed_in": "r²SCAN", "starting_structure": "a calculated one from the Materials Project"}, "ground_state": {"method": "r²SCAN", "program": "our DFT code", "energy_above_hull_meV_per_atom": 0, "magnetic_order": "none"}, "run_times": {"this_property": ["Our DFT code, r²SCAN single point with density of states, 2 runs (12 atoms, 100 k-points, 1,089-point k-mesh for the density of states): 11 s each on 16 vCPUs (Intel Xeon).", "Of these, the runs added for the analysis of the shells (methods run: r²SCAN) used 2.9 vCPU-minutes.", "Of these, the runs added for the analysis of the band edges (methods run: r²SCAN) used 2.9 vCPU-minutes.", "A calculation may also rest on runs that weren't added for it."]}}